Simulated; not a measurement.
{"formula": "NiRu5Ga6", "space_group": "Immm", "property": "Bader charges", "method": {"name": "r²SCAN, with Bader's analysis of the density", "program": "our DFT code", "known_error": "In our tests on over 100 crystals, our DFT code's and VASP's mean charges of an element differed by 0.01 e in the median, and by about 0.3 e at most, in perchlorates, where our DFT code's match a calculation with all the electrons."}, "notes": ["A Bader charge is not an oxidation state: in a salt it's usually smaller, and in an alloy it also counts how the atoms share the space.", "Our own script averages the atoms' charges, and gives any maximum of the density on a bond between two like atoms of a non-metal or metalloid to those atoms.", "Electrons between the atoms, as in an electride, count as an atom's unless the density has a maximum there."], "values": {"mean_charges_e": {"Ni": -0.18, "Ru": -0.62, "Ga": 0.54}, "mean_basin_volumes_Å3": {"Ni": 12.3, "Ru": 16.3, "Ga": 11.0}}, "structure": {"cell": {"a": 4.208, "b": 5.989, "c": 12.643}, "sites": [["Ni", "2a", 0, 0, 0], ["Ru", "2d", 0.5, 0, 0.5], ["Ru", "4i", 0, 0, 0.3308], ["Ru", "4j", 0.5, 0, 0.1574], ["Ga", "4h", 0, 0.2436, 0.5], ["Ga", "8l", 0, 0.2521, 0.1675]], "relaxed_in": "r²SCAN", "starting_structure": "a calculated one from the Alexandria database"}, "ground_state": {"method": "r²SCAN", "program": "our DFT code", "energy_above_hull_meV_per_atom": 5, "magnetic_order": "none"}, "run_times": {"this_property": ["Our DFT code, r²SCAN single point with Bader charges (12 atoms, 540 k-points): 53 s on 4 vCPUs (AMD EPYC)."]}}